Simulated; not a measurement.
{"formula": "Bi2CdO6", "space_group": "P321", "property": "Bader charges", "method": {"name": "r²SCAN, with Bader's analysis of the density", "program": "our DFT code", "known_error": "In our tests on over 100 crystals, our DFT code's and VASP's mean charges of an element differed by 0.01 e in the median, and by about 0.3 e at most, in perchlorates, where our DFT code's match a calculation with all the electrons."}, "notes": ["A Bader charge is not an oxidation state: in a salt it's usually smaller, and in an alloy it also counts how the atoms share the space.", "Our own script averages the atoms' charges, and gives any maximum of the density on a bond between two like atoms of a non-metal or metalloid to those atoms.", "The values leave out spin–orbit coupling.", "The remaining notes are on the crystal's structure and ground state.", "The gap of an oxide of Zn, Cd, In or tetravalent Sn in r²SCAN is often half the real one."], "structure": {"cell": {"a": 9.336, "c": 4.971}, "sites": [["Bi", "1a", 0, 0, 0], ["Bi", "2d", "1/3", "2/3", 0.4946], ["Bi", "3f", 0.3017, 0, 0.5], ["Cd", "3e", 0.6307, 0, 0], ["O", "6g", 0.0978, 0.8841, 0.2384], ["O", "6g", 0.1177, 0.5258, 0.2689], ["O", "6g", 0.2196, 0.4451, 0.7244]], "relaxed_in": "r²SCAN", "starting_structure": "a calculated one from the Materials Cloud three-dimensional crystals database, as copied in the data set Massive Atomic Diversity"}, "values": {"mean_charges_e": {"Bi": 2.61, "Cd": 1.42, "O": -1.11}, "mean_basin_volumes_Å3": {"Bi": 12.8, "Cd": 14.6, "O": 14.1}}, "ground_state": {"method": "r²SCAN", "program": "our DFT code", "energy_above_hull_meV_per_atom": 37, "magnetic_order": "none"}, "run_times": {"this_property": ["Our DFT code, r²SCAN single point with Bader charges (27 atoms, 128 k-points): 17 s on 16 vCPUs (AMD EPYC)."]}}